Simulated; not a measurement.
{"formula": "SrLaCuGe3", "space_group": "Fmmm", "property": "relaxed structure and formation energy", "method": {"name": "r²SCAN", "program": "dft", "known_error": "On alloys and other crystals with few anions or none in our tests, it missed measured formation enthalpies by 0.05 eV per atom and volumes by 1.5% on average. Its competing phases and elements may have used any of our builds. Put on one zero, their energies agreed within 0.13 meV per atom in nine of ten, but about one magnetic run in fifty ended in another state."}, "notes": ["A learned potential took the relaxation's first steps, and DFT finished it. No distortion of lower symmetry was looked for, except any that an order of spins or orbitals brings, so the crystal may be unstable against one.", "The hull is built from a list of measured and predicted phases of these elements, in the same method. Most of those were relaxed by a learned potential and then loosely by DFT, which in a few left the potential's cell as it was.", "In our tests the cohesive energies of 22 transition metals missed by 0.4 eV per atom on average, and a compound carries its elements' errors in proportion.", "The states at the Fermi level are averaged over about 0.1 eV.", "A label such as Ge1 counts that element's sites, in the structure's order.", "Our list of phases has no other structure of this formula, so none was compared."], "values": {"formation_energy_eV_per_atom": -0.709, "energy_above_hull_meV_per_atom": 12, "cohesive_energy_eV_per_atom": 4.25, "band_gap_eV": 0.0, "states_at_fermi_level_per_eV_per_atom": 0.44, "unenhanced_sommerfeld_coefficient_mJ_per_K2_per_mol_of_atoms": 1.04, "density_g_per_cm3": 6.08, "volume_Å3_per_atom": 23.11, "magnetic_order": "none", "dimensions_of_bonding": 3, "is_polar": false, "nearest_neighbours_Å": {"Cu–Ge": 2.35, "La–Ge": 3.29, "Sr–Ge": 3.3}, "neighbours": {"Sr": "8 Ge (4 at 3.30 and 4 at 3.31 Å) and 4 Cu at 3.31 Å", "La": "10 Ge (2 at 3.29 and 8 at 3.32 Å) and 2 Cu at 3.38 Å", "Cu": "3 Ge (2 at 2.35 and 1 at 2.39 Å), 4 Sr at 3.31 Å and 2 La at 3.38 Å", "Ge1": "1 Cu at 2.39 Å, 2 Ge at 2.52 Å, 2 La at 3.29 Å and 4 Sr at 3.30 Å", "Ge2": "1 Cu at 2.35 Å, 2 Ge at 2.47 and 2.52 Å, 2 Sr at 3.31 Å and 4 La at 3.32 Å"}, "lowest_mixture_of_other_formulas": [{"formula": "La2CuGe3", "space_group": "Fmmm", "share_of_atoms": 0.5, "formation_energy_eV_per_atom": -0.825, "structure_is_from": "Alexandria"}, {"formula": "Sr2CuGe3", "space_group": "Fmmm", "share_of_atoms": 0.5, "formation_energy_eV_per_atom": -0.617, "structure_is_from": "Alexandria"}], "energy_above_that_mixture_meV_per_atom": 12}, "structure": {"cell": {"a": 8.426, "b": 9.006, "c": 14.618}, "sites": [["Sr", "8f", 0.25, 0.25, 0.25], ["La", "8h", 0, 0.2408, 0], ["Cu", "8i", 0, 0, 0.3323], ["Ge", "8i", 0, 0, 0.1689], ["Ge", "16n", 0.2392, 0, 0.4156]], "relaxed_in": "r²SCAN", "before_relaxation": {"source": "a guess, made by putting other elements into another crystal's structure, and relaxing or resizing it with learned potentials", "space_group": "Fmmm", "cell": {"a": 8.444, "b": 8.994, "c": 14.712}, "sites": [["Sr", "8f", 0.25, 0.25, 0.25], ["La", "8h", 0, 0.2442, 0], ["Cu", "8i", 0, 0, 0.3303], ["Ge", "8i", 0, 0, 0.1677], ["Ge", "16n", 0.239, 0, 0.4156]]}}, "notes_on_the_results": {"notes": ["The formation energy is relative to fcc Sr (ferromagnetic in r²SCAN, unlike the real metal; the moments lower that metal by about 8 meV per Sr atom), double hcp La, fcc Cu and diamond Ge.", "The relaxed crystal is itself among the listed phases, one built by analogy with a form of SrLaCuSi₃.", "No lower state came from starting with parallel or opposed spins."]}, "run_times": {"relaxation_and_ground_state": ["The learned potential PET-MAD, first guess at the structure, which DFT may not use (12 atoms): 17 s on 4 vCPUs (AMD EPYC).", "r²SCAN single point, 7 runs (12 atoms): from 16 s (128 k-points, light settings) to 38 s (128 k-points, spin-polarised, light settings) on 4 vCPUs (AMD EPYC), summing to 2.8 min.", "r²SCAN single point, 5 runs: from 14 s (12 atoms, 360 k-points) to 19 s (24 atoms, 64 k-points, spin-polarised, light settings) on 16 vCPUs (AMD EPYC), summing to 88 s.", "r²SCAN relaxation (12 atoms, 147 k-points, 5 steps): 13 s on 16 vCPUs (AMD EPYC).", "r²SCAN single point with band energies (12 atoms, 189 k-points, bands at 160 k-points): 21 s on 16 vCPUs (AMD EPYC).", "Together these used 45 vCPU-minutes."]}}